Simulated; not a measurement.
{"formula": "CdP2", "space_group": "P4_32_12", "property": "shifts of the vibrations at Γ with pressure", "method": {"name": "harmonic modes at Γ, from force constants by perturbation theory in r²SCAN, in cells with 2% less and more volume, with the shape and atoms relaxed", "program": "The DFT code, with our own scripts for the modes and their slopes", "known_error": "In our tests on 14 insulators without moments, half of 62 measured slopes, all under 10 cm⁻¹ per GPa, were met within 0.4, and nine in ten within 1.1."}, "notes": ["A Grüneisen parameter is −d ln ν/d ln V, and a slope is that times the frequency over the bulk modulus, both at zero pressure and 0 K.", "Under 50 cm⁻¹ neither a Grüneisen parameter nor a slope counts as a value, since a small error in the forces can change them much.", "In our tests, two codes' Grüneisen parameters differed by up to 0.15 for lines above 170 cm⁻¹, and mostly by up to 0.4 for those from 90 to 150, and none under 90 was compared. For a line near 90 cm⁻¹ that pressure softens fast, they were −5.9 and −4.4.", "Polar modes are taken at their transverse frequencies.", "The remaining notes are on the crystal's structure and ground state.", "The gap in r²SCAN is typically 20 to 30% too narrow, by our tests."], "values": {"highest_mode_slope_cm-1_per_GPa": 6.3, "highest_mode_gruneisen_parameter": 0.84, "least_gruneisen_parameter_of_modes_from_50_cm-1": -0.8, "modes": [{"frequency_cm-1": 40, "symmetry": "B2", "allowed_in": "Raman", "gruneisen_parameter": null, "slope_cm-1_per_GPa": null, "kinetic_energy_and_motion": "Cd 70%, P 30%"}, {"frequency_cm-1": 40, "symmetry": "A1", "allowed_in": "Raman", "gruneisen_parameter": null, "slope_cm-1_per_GPa": null, "kinetic_energy_and_motion": "Cd 70%, P 30%"}, {"frequency_cm-1": 42, "symmetry": "B1", "allowed_in": "Raman", "gruneisen_parameter": null, "slope_cm-1_per_GPa": null, "kinetic_energy_and_motion": "Cd 69%, P 31%"}, {"frequency_cm-1": 43, "symmetry": "A2", "allowed_in": "infrared", "gruneisen_parameter": null, "slope_cm-1_per_GPa": null, "kinetic_energy_and_motion": "Cd 67%, P 33%"}, {"frequency_cm-1": 58, "symmetry": "E", "allowed_in": "Raman and infrared", "gruneisen_parameter": -0.4, "slope_cm-1_per_GPa": -0.4, "kinetic_energy_and_motion": "Cd 74%, P 26%"}, {"frequency_cm-1": 71, "symmetry": "E", "allowed_in": "Raman and infrared", "gruneisen_parameter": 0.7, "slope_cm-1_per_GPa": 0.8, "kinetic_energy_and_motion": "Cd 87%"}, {"frequency_cm-1": 73, "symmetry": "A1", "allowed_in": "Raman", "gruneisen_parameter": 0.3, "slope_cm-1_per_GPa": 0.4, "kinetic_energy_and_motion": "Cd 92%"}, {"frequency_cm-1": 74, "symmetry": "B2", "allowed_in": "Raman", "gruneisen_parameter": 0.2, "slope_cm-1_per_GPa": 0.2, "kinetic_energy_and_motion": "Cd 91%"}, {"frequency_cm-1": 76, "symmetry": "E", "allowed_in": "Raman and infrared", "gruneisen_parameter": 0.7, "slope_cm-1_per_GPa": 0.8, "kinetic_energy_and_motion": "Cd 92%"}, {"frequency_cm-1": 80, "symmetry": "B1", "allowed_in": "Raman", "gruneisen_parameter": 0.5, "slope_cm-1_per_GPa": 0.7, "kinetic_energy_and_motion": "Cd 94%"}, {"frequency_cm-1": 81, "symmetry": "A2", "allowed_in": "infrared", "gruneisen_parameter": 0.5, "slope_cm-1_per_GPa": 0.7, "kinetic_energy_and_motion": "Cd 89%"}, {"frequency_cm-1": 85, "symmetry": "B2", "allowed_in": "Raman", "gruneisen_parameter": 1.0, "slope_cm-1_per_GPa": 1.4, "kinetic_energy_and_motion": "Cd 91%"}, {"frequency_cm-1": 86, "symmetry": "E", "allowed_in": "Raman and infrared", "gruneisen_parameter": 1.1, "slope_cm-1_per_GPa": 1.5, "kinetic_energy_and_motion": "Cd 91%"}, {"frequency_cm-1": 90, "symmetry": "A1", "allowed_in": "Raman", "gruneisen_parameter": 0.9, "slope_cm-1_per_GPa": 1.2, "kinetic_energy_and_motion": "Cd 92%"}, {"frequency_cm-1": 92, "symmetry": "E", "allowed_in": "Raman and infrared", "gruneisen_parameter": 0.9, "slope_cm-1_per_GPa": 1.3, "kinetic_energy_and_motion": "Cd 74%, P 26%"}, {"frequency_cm-1": 104, "symmetry": "A1", "allowed_in": "Raman", "gruneisen_parameter": -0.8, "slope_cm-1_per_GPa": -1.3, "kinetic_energy_and_motion": "P 85%, Cd 15%"}, {"frequency_cm-1": 117, "symmetry": "E", "allowed_in": "Raman and infrared", "gruneisen_parameter": -0.2, "slope_cm-1_per_GPa": -0.4, "kinetic_energy_and_motion": "P 81%, Cd 19%"}, {"frequency_cm-1": 125, "symmetry": "B1", "allowed_in": "Raman", "gruneisen_parameter": 0.2, "slope_cm-1_per_GPa": 0.3, "kinetic_energy_and_motion": "P 66%, Cd 34%"}, {"frequency_cm-1": 134, "symmetry": "B1", "allowed_in": "Raman", "gruneisen_parameter": 1.3, "slope_cm-1_per_GPa": 2.8, "kinetic_energy_and_motion": "Cd 85%, P 15%"}, {"frequency_cm-1": 174, "symmetry": "B2", "allowed_in": "Raman", "gruneisen_parameter": 1.26, "slope_cm-1_per_GPa": 3.5, "kinetic_energy_and_motion": "P 77%, Cd 23%"}, {"frequency_cm-1": 180, "symmetry": "E", "allowed_in": "Raman and infrared", "gruneisen_parameter": 1.24, "slope_cm-1_per_GPa": 3.6, "kinetic_energy_and_motion": "P 64%, Cd 36%"}, {"frequency_cm-1": 183, "symmetry": "A2", "allowed_in": "infrared", "gruneisen_parameter": 1.24, "slope_cm-1_per_GPa": 3.6, "kinetic_energy_and_motion": "P 63%, Cd 37%"}, {"frequency_cm-1": 202, "symmetry": "B2", "allowed_in": "Raman", "gruneisen_parameter": 1.42, "slope_cm-1_per_GPa": 4.6, "kinetic_energy_and_motion": "P 90%"}, {"frequency_cm-1": 202, "symmetry": "A2", "allowed_in": "infrared", "gruneisen_parameter": 1.95, "slope_cm-1_per_GPa": 6.3, "kinetic_energy_and_motion": "P 64%, Cd 36%"}, {"frequency_cm-1": 211, "symmetry": "E", "allowed_in": "Raman and infrared", "gruneisen_parameter": 1.44, "slope_cm-1_per_GPa": 4.9, "kinetic_energy_and_motion": "P 73%, Cd 27%"}, {"frequency_cm-1": 237, "symmetry": "A1", "allowed_in": "Raman", "gruneisen_parameter": 1.42, "slope_cm-1_per_GPa": 5.4, "kinetic_energy_and_motion": "P 86%"}, {"frequency_cm-1": 242, "symmetry": "E", "allowed_in": "Raman and infrared", "gruneisen_parameter": 1.43, "slope_cm-1_per_GPa": 5.6, "kinetic_energy_and_motion": "P 89%"}, {"frequency_cm-1": 247, "symmetry": "B1", "allowed_in": "Raman", "gruneisen_parameter": 1.42, "slope_cm-1_per_GPa": 5.6, "kinetic_energy_and_motion": "P 91%"}, {"frequency_cm-1": 291, "symmetry": "A1", "allowed_in": "Raman", "gruneisen_parameter": 0.91, "slope_cm-1_per_GPa": 4.3, "kinetic_energy_and_motion": "P 93%"}, {"frequency_cm-1": 294, "symmetry": "E", "allowed_in": "Raman and infrared", "gruneisen_parameter": 0.96, "slope_cm-1_per_GPa": 4.5, "kinetic_energy_and_motion": "P 93%"}, {"frequency_cm-1": 296, "symmetry": "B1", "allowed_in": "Raman", "gruneisen_parameter": 1.06, "slope_cm-1_per_GPa": 5.0, "kinetic_energy_and_motion": "P 96%"}, {"frequency_cm-1": 303, "symmetry": "B2", "allowed_in": "Raman", "gruneisen_parameter": 0.9, "slope_cm-1_per_GPa": 4.4, "kinetic_energy_and_motion": "P 93%"}, {"frequency_cm-1": 304, "symmetry": "A2", "allowed_in": "infrared", "gruneisen_parameter": 0.92, "slope_cm-1_per_GPa": 4.5, "kinetic_energy_and_motion": "P 94%"}, {"frequency_cm-1": 306, "symmetry": "E", "allowed_in": "Raman and infrared", "gruneisen_parameter": 1.0, "slope_cm-1_per_GPa": 4.9, "kinetic_energy_and_motion": "P 93%"}, {"frequency_cm-1": 309, "symmetry": "E", "allowed_in": "Raman and infrared", "gruneisen_parameter": 0.91, "slope_cm-1_per_GPa": 4.5, "kinetic_energy_and_motion": "P 99%"}, {"frequency_cm-1": 310, "symmetry": "B1", "allowed_in": "Raman", "gruneisen_parameter": 0.78, "slope_cm-1_per_GPa": 3.9, "kinetic_energy_and_motion": "P 97%"}, {"frequency_cm-1": 312, "symmetry": "A2", "allowed_in": "infrared", "gruneisen_parameter": 1.1, "slope_cm-1_per_GPa": 5.5, "kinetic_energy_and_motion": "P 99%"}, {"frequency_cm-1": 322, "symmetry": "B2", "allowed_in": "Raman", "gruneisen_parameter": 1.22, "slope_cm-1_per_GPa": 6.3, "kinetic_energy_and_motion": "P 92%"}, {"frequency_cm-1": 325, "symmetry": "A1", "allowed_in": "Raman", "gruneisen_parameter": 1.07, "slope_cm-1_per_GPa": 5.6, "kinetic_energy_and_motion": "P 91%"}, {"frequency_cm-1": 325, "symmetry": "E", "allowed_in": "Raman and infrared", "gruneisen_parameter": 1.13, "slope_cm-1_per_GPa": 5.9, "kinetic_energy_and_motion": "P 92%"}, {"frequency_cm-1": 407, "symmetry": "A1", "allowed_in": "Raman", "gruneisen_parameter": 1.31, "slope_cm-1_per_GPa": 8.5, "kinetic_energy_and_motion": "P 100%; stretches P–P"}, {"frequency_cm-1": 407, "symmetry": "E", "allowed_in": "Raman and infrared", "gruneisen_parameter": 1.3, "slope_cm-1_per_GPa": 8.5, "kinetic_energy_and_motion": "P 99%; stretches P–P"}, {"frequency_cm-1": 408, "symmetry": "B1", "allowed_in": "Raman", "gruneisen_parameter": 1.31, "slope_cm-1_per_GPa": 8.6, "kinetic_energy_and_motion": "P 99%; stretches P–P"}, {"frequency_cm-1": 439, "symmetry": "B2", "allowed_in": "Raman", "gruneisen_parameter": 1.2, "slope_cm-1_per_GPa": 8.5, "kinetic_energy_and_motion": "P 99%; stretches P–P"}, {"frequency_cm-1": 440, "symmetry": "E", "allowed_in": "Raman and infrared", "gruneisen_parameter": 1.2, "slope_cm-1_per_GPa": 8.5, "kinetic_energy_and_motion": "P 100%; stretches P–P"}, {"frequency_cm-1": 441, "symmetry": "A2", "allowed_in": "infrared", "gruneisen_parameter": 1.2, "slope_cm-1_per_GPa": 8.5, "kinetic_energy_and_motion": "P 100%; stretches P–P"}, {"frequency_cm-1": 453, "symmetry": "A1", "allowed_in": "Raman", "gruneisen_parameter": 1.15, "slope_cm-1_per_GPa": 8.4, "kinetic_energy_and_motion": "P 100%; stretches P–P"}, {"frequency_cm-1": 454, "symmetry": "E", "allowed_in": "Raman and infrared", "gruneisen_parameter": 1.14, "slope_cm-1_per_GPa": 8.3, "kinetic_energy_and_motion": "P 100%; stretches P–P"}, {"frequency_cm-1": 454, "symmetry": "B1", "allowed_in": "Raman", "gruneisen_parameter": 1.15, "slope_cm-1_per_GPa": 8.4, "kinetic_energy_and_motion": "P 100%; stretches P–P"}, {"frequency_cm-1": 458, "symmetry": "B2", "allowed_in": "Raman", "gruneisen_parameter": 0.82, "slope_cm-1_per_GPa": 6.1, "kinetic_energy_and_motion": "P 100%; stretches P–P"}, {"frequency_cm-1": 463, "symmetry": "E", "allowed_in": "Raman and infrared", "gruneisen_parameter": 0.83, "slope_cm-1_per_GPa": 6.2, "kinetic_energy_and_motion": "P 100%; stretches P–P"}, {"frequency_cm-1": 467, "symmetry": "A2", "allowed_in": "infrared", "gruneisen_parameter": 0.84, "slope_cm-1_per_GPa": 6.3, "kinetic_energy_and_motion": "P 100%; stretches P–P"}], "bulk_modulus_GPa": 62, "percent_change_of_axes_for_1_percent_of_volume": {"a": 0.36, "c": 0.27}}, "structure": {"cell": {"a": 5.317, "c": 19.838}, "sites": [["Cd", "8b", 0.1264, 0.3477, 0.2016], ["P", "8b", 0.0202, 0.0231, 0.626], ["P", "8b", 0.1925, 0.7147, 0.4348]], "relaxed_in": "r²SCAN", "starting_structure": "a calculated one from the Materials Project"}, "ground_state": {"method": "r²SCAN", "program": "dft", "energy_above_hull_meV_per_atom": 0, "magnetic_order": "none"}, "notes_on_the_results": {"notes": ["A separate calculation of its harmonic spectrum, by frozen waves, found no imaginary mode at its own wavevectors."]}, "run_times": {"this_property": ["r²SCAN relaxation in a fixed cell, 5 runs (24 atoms, 64 k-points): from 15 s (1 step) to 29 s (4 steps) on 16 vCPUs (AMD EPYC), summing to 1.8 min.", "r²SCAN DFPT Γ-point phonons with their ground state, 3 runs (24 atoms, 32 k-points): 60 to 73 s each on 16 vCPUs (AMD EPYC), summing to 3.2 min.", "Together these used 81 vCPU-minutes."]}}